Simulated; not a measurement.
{"formula": "Ba2Zr7O16", "space_group": "R-3", "property": "lattice thermal conductivity", "of": {"temperature_K": 600}, "method": {"name": "the phonons' Boltzmann equation with three-phonon, four-phonon and isotope scattering, and wave-like tunnelling between branches, on forces from r²SCAN", "program": "The DFT code, phono3py 4.13 and FourPhonon 1.3, with our own scripts for the force constants", "known_error": "In our test of r²SCAN near 300 K on 7 crystals with such strongly damped phonons, it was typically a factor of 1.4 from the measured value, and mostly too low."}, "notes": ["The crystal is taken as perfectly ordered, and any mixing of its elements on one kind of site, as in a solid solution, would usually lower the conductivity, and greatly if their masses differ widely.", "The conductivity is a mean over directions, for the perfect lattice as it is at 0 K, whether or not that survives to this temperature.", "The force constants were fitted to the forces in 56 randomly displaced supercells, with Born charges found by perturbation theory with r²SCAN.", "The strongest bonds set the cubic forces' share, which says little of a loosely held atom.", "The carriers' medians are weighted by the heat that each mode carries, and that of the free path needn't be the product of the other two. These medians follow whichever modes still carry the heat, so more scattering can raise them.", "Branches are counted from the lowest at each wavevector.", "The phonons' mesh has 225 wavevectors, and a listed mode's share of the heat is that of all its equivalent wavevectors together. The modes nearest Γ also stand for the longer waves that the mesh misses, so their shares, and those of the lowest frequencies, depend on the mesh.", "Tunnelling between branches is in the conductivity, and is left out of the shares of the heat and of the medians.", "The grains' walls are taken to scatter every phonon. The values by axis within one grain have the bulk crystal's tunnelling.", "An element's sites are numbered in the order in which the structure lists them.", "Wavevectors q are in the reciprocal axes of the conventional cell.", "The remaining notes are on the crystal's structure and ground state.", "The gap in r²SCAN is typically 20 to 30% too narrow, by our tests."], "caution": "Some of these results are doubtful; see the notes after them.", "values": {"conductivity_W_per_m_K": 2.8, "conductivity_by_axis_W_per_m_K": {"a": 2.6, "b": 2.6, "c": 3.2}, "isotopically_pure_conductivity_W_per_m_K": 2.8, "conductivity_in_100_nm_grains_W_per_m_K": 2.4, "conductivity_by_axis_within_one_100_nm_grain_W_per_m_K": {"a": 2.4, "b": 2.4, "c": 2.5}, "frequency_below_which_heat_is_carried_in_100_nm_grains_cm-1": {"50%": 77, "90%": 220}, "percent_of_heat_by_the_lowest_three_branches_in_100_nm_grains": 73, "lattice_thermal_diffusivity_mm2_per_s": 0.96, "isochoric_heat_capacity_MJ_per_m3_K": 2.94, "heat_carriers": {"median_free_path_nm": 16, "median_speed_km_per_s": 3.5, "median_lifetime_ps": 4.0, "percent_of_heat_capacity_that_carries_half_the_heat": 0.44}, "frequency_below_which_heat_is_carried_cm-1": {"50%": 63, "90%": 179}, "percent_of_heat_by_frequency_cm-1": {"0 to 50": 39, "50 to 100": 42, "100 to 150": 7, "150 to 200": 3, "200 to 250": 2, "250 to 300": 2, "300 to 350": 1, "over 350": 4}, "percent_of_heat_by_branch": {"1": 19, "2": 35, "3": 24, "4": 3, "5": 3, "6": 1, "7 to 75": 15}, "modes_that_carry_the_most_heat": [{"branch": 3, "at": "q = (0, 0, 1/3)", "equivalent_wavevectors": 2, "frequency_cm-1": 31, "speed_km_per_s": 7.6, "lifetime_ps": 44, "percent_of_heat": 8.4}, {"branch": 2, "at": "q = (1/5, 0, 0)", "equivalent_wavevectors": 6, "frequency_cm-1": 47, "speed_km_per_s": 3.7, "lifetime_ps": 12, "percent_of_heat": 6.5}, {"branch": 2, "at": "q = (0, 1/5, 1/3)", "equivalent_wavevectors": 6, "frequency_cm-1": 49, "speed_km_per_s": 3.6, "lifetime_ps": 9.2, "percent_of_heat": 4.2}, {"branch": 1, "at": "q = (0, 0, 1/3)", "equivalent_wavevectors": 2, "frequency_cm-1": 16, "speed_km_per_s": 4.0, "lifetime_ps": 72, "percent_of_heat": 3.8}, {"branch": 2, "at": "q = (0, 0, 1/3)", "equivalent_wavevectors": 2, "frequency_cm-1": 16, "speed_km_per_s": 4.0, "lifetime_ps": 72, "percent_of_heat": 3.8}, {"branch": 2, "at": "q = (1/5, 0, 1/3)", "equivalent_wavevectors": 6, "frequency_cm-1": 48, "speed_km_per_s": 3.6, "lifetime_ps": 7.8, "percent_of_heat": 3.4}, {"branch": 3, "at": "q = (1/5, 0, 0)", "equivalent_wavevectors": 6, "frequency_cm-1": 77, "speed_km_per_s": 5.4, "lifetime_ps": 3.0, "percent_of_heat": 3.4}, {"branch": 3, "at": "q = (0, 1/5, 1/3)", "equivalent_wavevectors": 6, "frequency_cm-1": 82, "speed_km_per_s": 5.3, "lifetime_ps": 3.1, "percent_of_heat": 3.0}], "heat_capacity_weighted_anharmonic_linewidth_percent_of_frequency": 5.6, "cubic_forces_at_classical_thermal_displacements_percent_of_harmonic": 19, "four_phonon_percent_of_heat_carrying_phonons_scattering": 8, "tunnelling_percent_of_conductivity": 32}, "structure": {"cell": {"a": 6.479, "c": 27.197}, "sites": [["Ba", "6c", 0, 0, 0.3337], ["Zr", "3a", 0, 0, 0], ["Zr", "18f", 0.0021, 0.3689, 0.8837], ["O", "6c", 0, 0, 0.2342], ["O", "6c", 0, 0, 0.4315], ["O", "18f", 0.0054, 0.2693, 0.9551], ["O", "18f", 0.0132, 0.2889, 0.1374]], "relaxed_in": "r²SCAN", "starting_structure": "a calculated one from the Materials Project"}, "ground_state": {"method": "r²SCAN", "program": "dft", "energy_above_hull_meV_per_atom": 34, "magnetic_order": "none"}, "notes_on_the_results": {"notes": ["The conductivity would be 6% higher without four-phonon scattering, and unchanged in the relaxation-time approximation.", "Tunnelling isn't calculated again for the mean values without four-phonon scattering, with one isotope of each element and in grains, but is held at 0.91 W/(m K).", "By the fitted force constants, the lowest optical mode at Γ is 96 cm⁻¹, moving the atoms mostly perpendicular to c, with 60% of its kinetic energy on Ba and 31% on Zr (28% on Zr2); and the lowest mode of the waves that double the cell, at q = (0, 0, 3/2), is 66 cm⁻¹, moving the atoms mostly perpendicular to c, with 65% of its kinetic energy on Ba and 25% on Zr (14% on Zr1 and 11% on Zr2).", "At 600 K its phonons are strongly damped. Heat then also shifts their frequencies, which is left out, and can change the value by a third or more.", "A separate calculation of its harmonic spectrum, by frozen waves, found no imaginary mode at its own wavevectors."]}, "run_times": {"this_property": ["Drawing of randomly displaced supercells: 2 s on 4 vCPUs (Intel Xeon).", "r²SCAN single point, 58 runs: from 15 s (75 atoms, 4 k-points) to 4.2 min (125 atoms, 4 k-points) on 4 vCPUs, summing to 59 min.", "r²SCAN single point, 2 runs (125 atoms, 6 k-points): 3 s each on one H100 GPU.", "r²SCAN DFPT permittivity and Born charges with their ground state (25 atoms, 32 k-points, further k-points of its own for the field's response): 90 s on 4 vCPUs (Intel Xeon Platinum 8488C).", "phono3py and FourPhonon, phonon Boltzmann transport with three-phonon scattering and randomly sampled four-phonon processes, after a fit of force constants to given forces (25 atoms, 225 three-phonon q-points): 4.7 min on 16 vCPUs (Intel Xeon).", "Together these used 5.3 vCPU-hours and 6 s of an H100."]}}